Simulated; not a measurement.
{"formula": "Rb5NdO4", "space_group": "Pmmn", "property": "effective masses", "method": {"name": "r²SCAN+rVV10 without spin–orbit coupling or phonons, as the bare bands' conductivity masses, averaged over each edge's carriers at 300 K", "program": "Our DFT code and BoltzTraP2 26.3.1"}, "notes": ["A carrier's mass is the harmonic mean over directions.", "The distance to the next band is the least at one k-point, among the states within 0.1 eV of the edge.", "Real 4f levels, which are left out, can lie within the gap, and then take the place of a band edge.", "The remaining notes are on the crystal's structure and ground state.", "Nd is calculated as trivalent, with its 4f electrons held in the core, so their moment and levels are left out. Its PAW file is pslibrary's, regenerated with an added f projector that was set by agreement with VASP.", "The gap in r²SCAN+rVV10 is typically 20 to 30% too narrow, by our tests."], "caution": "Some of these results are doubtful; see the notes after them.", "values": {"electron_mass_mₑ": 0.47, "electron_masses_by_direction_mₑ": {"along a": 0.45, "along b": 0.46, "along c": 0.49}, "electron_density_of_states_mass_mₑ": 0.46, "effective_density_of_conduction_states_at_300_K_per_cm3": 7.9e+18, "conduction_bottom_at": "Γ", "distance_to_the_next_conduction_band_eV": 1.5, "hole_mass_mₑ": 3.7, "hole_masses_by_direction_mₑ": {"along a": 3.0, "along c": 4.2, "along b": 4.2}, "hole_density_of_states_mass_mₑ": 3.5, "effective_density_of_valence_states_at_300_K_per_cm3": 1.6e+20, "valence_top_at": "Γ", "distance_to_the_next_valence_band_eV": 0.03}, "structure": {"origin_choice": 2, "cell": {"a": 8.597, "b": 9.019, "c": 6.567}, "sites": [["Rb", "2a", 0.25, 0.25, 0.1751], ["Rb", "8g", 0.0136, 0.5606, 0.2587], ["Nd", "2b", 0.25, 0.75, 0.7846], ["O", "4e", 0.25, 0.5379, 0.9698], ["O", "4f", 0.527, 0.25, 0.3959]], "relaxed_in": "r²SCAN+rVV10", "starting_structure": "a calculated one from the Alexandria database"}, "ground_state": {"method": "r²SCAN+rVV10", "program": "our DFT code", "energy_above_hull_meV_per_atom": 28, "magnetic_order_without_4f_moments": "none"}, "notes_on_the_results": {"on_the_method": {"known_error": "We have no test on bands as narrow as its holes', whose masses depend strongly on the functional, and whose real carriers often hop as small polarons."}}, "run_times": {"this_property": ["Our DFT code, r²SCAN+rVV10 single point with band energies, 5 runs (20 atoms, 24 k-points): from 14 s (bands at 30 k-points) to 34 s (bands at 320 k-points) on 16 vCPUs (Intel Xeon), summing to 2.2 min.", "BoltzTraP2, band interpolation and Boltzmann transport (20 atoms, 11 bands, 322 irreducible k-points): 3 s on 4 vCPUs (AMD EPYC).", "Together these used 36 vCPU-minutes."]}}